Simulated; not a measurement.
{"material": "rutile TiO₂ with 1 N for O and 1 F for O in 16 formula units, in the lowest arrangement found, stress-free", "wanted": "its energy against competing phases", "series": ["rutile TiO₂ with n times 1 N for O and 1 F for O, in the lowest arrangement found, stress-free: the share changes", "rutile TiO₂ with 1 N for O in 16 formula units, made neutral, in the lowest arrangement found, stress-free: what makes it neutral changes"], "method": "Plane-wave PAW DFT in VASP 6.6.1 (a patched build, r10), at 0 K and without spin, in a neutral periodic cell, Ti₁₆O₃₀NF. It has a cutoff of 600 eV, mostly the GW potentials, a correction for Pulay stress, and 8 k-points, moved a quarter of a step off Γ. The learned potential PET-MAD relaxed all 13 distinct arrangements of the added and missing atoms. It then searched for distortions from 215 shaken starts, and PBEsol relaxed its lowest 6 minima and went on from the lowest. The arrangements had two searches, of which the second and longer favoured symmetric ones, and replaced the first only if PBEsol put it 3 meV per formula unit lower. Each functional relaxed the atoms and the lattice itself, and went on downhill wherever a vibration at Γ was unstable, alone or with a strain, whose stiffness was taken from the learned potential. So only distortions with this cell's period were tried. Each other phase has its own search and relaxations, in a cell and on a k-mesh of its own. The α-PbO₂-type cell had no test of its vibrations in DFT. HSE06's energies are for the r²SCAN+rVV10 structures, as PBEsol's on a fine k-mesh plus the hybrid's change from it on a coarse one.", "definitions": "A formula unit is that of the undoped host, TiO₂, with its share of any added or missing atoms. Energies have no zero-point or thermal part, and no surfaces. A cell's framework is the bonds of the cations on Ti's sites, up to 1.3 times each one's mean length. The cell counts as its phase while it keeps most of the ideal framework's bonds, gains few others, and keeps roughly its shape, so it may be tilted, distorted, or rebuilt around a dopant. Coordinations are Hoppe's effective ones.", "known_errors": ["Against measurements, where the first method is judged by marks that were set beforehand.", "The enthalpy from undoped rutile to anatase, brookite and α-PbO₂-type TiO₂, in r²SCAN+rVV10, PBEsol, the LDA and HSE06: 3 changes are off by 169%, 287%, 240% and 305% of their mean size (mark 50%); the sign is right in 0, 0, 0 and 0 of 3 (mark 100%). That misses.", "Every method here puts undoped anatase, brookite and α-PbO₂-type TiO₂ below rutile, though all three are measured to lie above it.", "In four cases, finer k-meshes moved these energies by up to 1.5 meV per formula unit (6% of that difference), and HSE06's by up to 4 meV (1% of that one).", "A doped cell is one arrangement, and not an average over them. So the arrangement, and the cell's shape, can decide the sign of a change, and of a trend with the share.", "The learned potential slightly favours polar forms. Of the first 135 cells that were searched again from another seed, two ended lower, by 1 and 4 meV per formula unit. "], "the anatase phase's energy over the rutile one's, in meV per formula unit": {"r²SCAN+rVV10": -0.1, "PBEsol": -57.5, "LDA": -31.1, "HSE06": -87.3, "methods_agree_on_the_sign": "too close to tell"}, "the α-PbO₂-type phase's energy over the rutile one's, in meV per formula unit": {"r²SCAN+rVV10": -18.8, "PBEsol": -14.8, "LDA": -22.1, "HSE06": 0.0, "methods_agree_on_the_sign": "too close to tell"}, "changes": {"from": "rutile TiO₂, stress-free", "the anatase phase's energy over the rutile one's, in meV per formula unit": {"r²SCAN+rVV10": 4.2, "PBEsol": 5.3, "LDA": 3.5, "HSE06": 4.0, "methods_agree_on_the_sign": "yes"}, "the α-PbO₂-type phase's energy over the rutile one's, in meV per formula unit": {"r²SCAN+rVV10": 7.8, "PBEsol": 7.6, "LDA": 6.4, "HSE06": 6.2, "methods_agree_on_the_sign": "yes"}}, "each_phase_in_r²SCAN+rVV10": {"rutile": {"space_group": "Fmm2", "a_b_c_A": [4.594, 4.594, 2.958], "volume_per_formula_unit_A3": 31.21, "mean_bond_A_and_coordination": {"Ti": [1.952, 5.9]}, "framework's_bonds": {"ideal": 96, "lost": 0, "new": 0}, "largest_shift_from_an_ideal_site_A": 0.17, "HSE06_gap_eV": 3.16}, "anatase": {"space_group": "Pmm2", "a_b_c_A": [3.792, 3.775, 9.53], "volume_per_formula_unit_A3": 34.11, "mean_bond_A_and_coordination": {"Ti": [1.946, 5.9]}, "framework's_bonds": {"ideal": 96, "lost": 0, "new": 0}, "largest_shift_from_an_ideal_site_A": 0.13, "HSE06_gap_eV": 3.19}, "α-PbO₂-type": {"space_group": "P1", "a_b_c_A": [4.54, 5.507, 4.898], "volume_per_formula_unit_A3": 30.61, "mean_bond_A_and_coordination": {"Ti": [1.942, 5.5]}, "framework's_bonds": {"ideal": 96, "lost": 0, "new": 0}, "largest_shift_from_an_ideal_site_A": 0.24, "HSE06_gap_eV": 3.69}}, "run_times": ["a search with the learned potential PET-MAD, 3 runs (48 atoms): 149 to 251 s each on 16 vCPUs (AMD EPYC, Intel Xeon).", "a search with the learned potential PET-MAD, 3 runs (48 atoms): 189 to 371 s each on 32 vCPUs (AMD EPYC).", "PBEsol relaxation in VASP, 16 runs (48 atoms): 128 to 1,673 s each on 32 vCPUs (AMD EPYC, Intel Xeon).", "PBEsol forces on displaced atoms in VASP, 11 runs (48 atoms): 1,187 to 2,585 s each on 32 vCPUs (AMD EPYC, Intel Xeon).", "r²SCAN+rVV10 relaxation in VASP, 8 runs (48 atoms): 529 to 2,592 s each on 32 vCPUs (AMD EPYC).", "PBEsol permittivity and Born charges by perturbation theory in VASP, 3 runs (48 atoms): 1,615 to 4,044 s each on 32 vCPUs (AMD EPYC, Intel Xeon).", "r²SCAN+rVV10 forces on displaced atoms in VASP, 11 runs (48 atoms): 887 to 1,745 s each on 32 vCPUs (AMD EPYC, Intel Xeon).", "r²SCAN+rVV10 relaxation under constant forces in VASP, 3 runs (48 atoms): 2,188 to 2,891 s each on 32 vCPUs (AMD EPYC).", "r²SCAN+rVV10 levels on a fine mesh in VASP (48 atoms): 2,423 s on 32 vCPUs (Intel Xeon).", "PBEsol relaxation under constant forces in VASP, 2 runs (48 atoms): 572 to 1,337 s each on 32 vCPUs (AMD EPYC).", "PBEsol levels on a fine mesh in VASP, 4 runs (48 atoms): 565 to 817 s each on 32 vCPUs (AMD EPYC, Intel Xeon).", "LDA relaxation in VASP, 3 runs (48 atoms): 237 to 873 s each on 32 vCPUs (AMD EPYC, Intel Xeon).", "LDA forces on displaced atoms in VASP, 5 runs (48 atoms): 236 to 1,453 s each on 32 vCPUs (AMD EPYC, Intel Xeon).", "LDA permittivity and Born charges by perturbation theory in VASP (48 atoms): 3,702 s on 32 vCPUs (AMD EPYC).", "LDA relaxation under constant forces in VASP, 2 runs (48 atoms): 496 to 1,308 s each on 32 vCPUs (AMD EPYC).", "LDA levels on a fine mesh in VASP (48 atoms): 703 s on 32 vCPUs (Intel Xeon).", "HSE06 single point in VASP, 3 runs (48 atoms): 1,360 to 2,597 s each on 32 vCPUs (AMD EPYC).", "dielectric-dependent hybrid single point in VASP (48 atoms): 1,445 s on 32 vCPUs (AMD EPYC)."]}